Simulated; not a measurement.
{"formula": "TlFeO3", "space_group": "Pnma", "property": "electric field gradients and quadrupole couplings", "method": {"name": "r²SCAN+U (U = 2.5 eV on Fe)", "program": "dft", "known_error": "In our tests on 74 crystals, none a known magnet or with a U, 83 quadrupole couplings lay typically 10% from the measured ones, but small ones can be far off, and in four salts with nearly degenerate d orbitals Fe's Mössbauer splittings were mostly 1.6 to 3 times too large."}, "notes": ["The gradients are for atoms at rest. Vzz is the tensor's principal value of largest size. A coupling is the size of eQVzz/h, for the isotope's tabulated quadrupole moment Q (Stone, IAEA, INDC(NDS)-0833, 2021). A site's number counts its element's sites in the structure's order.", "Spin–orbit coupling is left out, which can move the gradients at and beside Tl. In our tests it moved some heavy elements' by next to nothing, and Bi's in Bi₂Se₃ by over half.", "We haven't compared a gradient at Tl with measurement, so the known error doesn't cover it.", "The gradients are those of the magnetic state, whose order, uneven filling of the orbitals or slight distortion can give a site a gradient or an asymmetry that the structure's symmetry forbids. Where it makes a site's atoms differ, the largest is given. An NQR line leaves out the hyperfine field of that order, which would split it.", "The remaining notes are on the crystal's structure and ground state.", "In our tests on oxides, the gap in r²SCAN with a U missed measured ones by 0.5 eV on average, and was about as often too wide as too narrow.", "r²SCAN+U can choose the wrong magnetic order, or give one to a crystal that really has none."], "values": {"sites": {"Tl": {"Vzz_1e21_V_per_m2": -16.2, "asymmetry": 0.2}, "Fe": {"Vzz_1e21_V_per_m2": 2.73, "asymmetry": 0.29}, "O1": {"Vzz_1e21_V_per_m2": 3.96, "asymmetry": 0.72, "Vzz_axis": "at 82° to its shortest bond (to Fe)", "isotope": "17O", "quadrupole_coupling_size_MHz": 2.45, "highest_NQR_line_MHz": 0.68}, "O2": {"Vzz_1e21_V_per_m2": -3.53, "asymmetry": 0.59, "Vzz_axis": "at 84° to its shortest bond (to Fe)", "isotope": "17O", "quadrupole_coupling_size_MHz": 2.19, "highest_NQR_line_MHz": 0.619}}}, "structure": {"cell": {"a": 5.479, "b": 7.826, "c": 5.338}, "sites": [["Tl", "4c", 0.0504, 0.25, 0.4832], ["Fe", "4a", 0, 0, 0], ["O", "4c", 0.4467, 0.25, 0.6125], ["O", "8d", 0.1986, 0.5608, 0.6955]], "relaxed_in": "r²SCAN+U (U = 2.5 eV on Fe)", "starting_structure": "a measured one from the Crystallography Open Database"}, "ground_state": {"method": "r²SCAN+U", "program": "dft", "energy_above_hull_meV_per_atom": 30, "magnetic_order": "antiferromagnetic"}, "notes_on_the_results": {"notes": ["By Löwdin's projections, O1's p orbital along the axis of Vzz holds 1.59 electrons, and the two across it 1.72 each on average; O2's p orbital along the axis of Vzz holds 1.72 electrons, and the two across it 1.67 each on average. These counts move charge from anions to cations, so they compare only between sites with like neighbours, and to about 0.03 electron. In our tests an imbalance of under 0.2 electron followed the gradient poorly."]}, "run_times": {"this_property": ["r²SCAN+U single point with electric field gradients (20 atoms, 180 k-points, spin-polarised): 36 s on 16 vCPUs (AMD EPYC).", "r²SCAN+U single point (20 atoms, 180 k-points, spin-polarised): 34 s on 16 vCPUs (AMD EPYC).", "Together these used 19 vCPU-minutes."]}}